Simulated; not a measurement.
{"formula": "ZnS", "space_group": "P3m1", "property": "spin–orbit splittings at the band edges", "method": {"name": "r²SCAN with spin–orbit coupling", "program": "dft", "known_error": "In our tests on 11 semiconductors with no atom heavier than tellurium, r²SCAN's split-off energies were typically 5% under the measured ones (in Carrier and Wei, arXiv:cond-mat/0403409), while its gaps are usually too narrow, and its spin splittings have had only one test against measurement (Sakano et al., arXiv:1205.3005)."}, "notes": ["The bands, and so the gap, were made self-consistent with spin–orbit coupling, with no atom moved.", "The remaining notes are on the crystal's structure and ground state.", "The gap in r²SCAN is typically 20 to 30% too narrow, by our tests."], "values": {"r²SCAN_gap_without_the_coupling_eV": 2.73, "r²SCAN_gap_with_the_coupling_eV": 2.71, "valence_top_at": "Γ", "conduction_bottom_at": "Γ", "valence_spin_splitting_meV": 0, "valence_spin_splitting_coefficient_α_eV_Å": "under 0.05", "conduction_spin_splitting_meV": 0, "conduction_spin_splitting_coefficient_α_eV_Å": "under 0.05"}, "measured": ["Measured on ZnS (zincblende, F-43m): band gap 3.8 eV (direct).", "Measured on ZnS (phase not stated): band gap 3.54 eV (bulk).", "Measured on ZnS (β, zincblende, F-43m): band gap 3.84 eV."], "structure": {"cell": {"a": 3.81, "c": 74.755}, "sites": [["Zn", "1a", 0, 0, 0], ["Zn", "1a", 0, 0, 0.0834], ["Zn", "1a", 0, 0, 0.1668], ["Zn", "1a", 0, 0, 0.2501], ["Zn", "1a", 0, 0, 0.3335], ["Zn", "1a", 0, 0, 0.4169], ["Zn", "1a", 0, 0, 0.5417], ["Zn", "1a", 0, 0, 0.7084], ["Zn", "1a", 0, 0, 0.8751], ["Zn", "1b", "1/3", "2/3", 0.1251], ["Zn", "1b", "1/3", "2/3", 0.2918], ["Zn", "1b", "1/3", "2/3", 0.4585], ["Zn", "1b", "1/3", "2/3", 0.5834], ["Zn", "1b", "1/3", "2/3", 0.6667], ["Zn", "1b", "1/3", "2/3", 0.7501], ["Zn", "1b", "1/3", "2/3", 0.8335], ["Zn", "1b", "1/3", "2/3", 0.9584], ["Zn", "1c", "2/3", "1/3", 0.0417], ["Zn", "1c", "2/3", "1/3", 0.2084], ["Zn", "1c", "2/3", "1/3", 0.3752], ["Zn", "1c", "2/3", "1/3", 0.5001], ["Zn", "1c", "2/3", "1/3", 0.625], ["Zn", "1c", "2/3", "1/3", 0.7918], ["Zn", "1c", "2/3", "1/3", 0.9167], ["S", "1a", 0, 0, 0.0312], ["S", "1a", 0, 0, 0.1146], ["S", "1a", 0, 0, 0.198], ["S", "1a", 0, 0, 0.2813], ["S", "1a", 0, 0, 0.3647], ["S", "1a", 0, 0, 0.4481], ["S", "1a", 0, 0, 0.573], ["S", "1a", 0, 0, 0.7397], ["S", "1a", 0, 0, 0.9063], ["S", "1b", "1/3", "2/3", 0.1563], ["S", "1b", "1/3", "2/3", 0.3231], ["S", "1b", "1/3", "2/3", 0.4897], ["S", "1b", "1/3", "2/3", 0.6146], ["S", "1b", "1/3", "2/3", 0.6979], ["S", "1b", "1/3", "2/3", 0.7813], ["S", "1b", "1/3", "2/3", 0.8647], ["S", "1b", "1/3", "2/3", 0.9896], ["S", "1c", "2/3", "1/3", 0.073], ["S", "1c", "2/3", "1/3", 0.2397], ["S", "1c", "2/3", "1/3", 0.4064], ["S", "1c", "2/3", "1/3", 0.5313], ["S", "1c", "2/3", "1/3", 0.6563], ["S", "1c", "2/3", "1/3", 0.8231], ["S", "1c", "2/3", "1/3", 0.948]], "relaxed_in": "r²SCAN", "starting_structure": "a calculated one from the Materials Project"}, "ground_state": {"method": "r²SCAN", "program": "dft", "energy_above_hull_meV_per_atom": 0, "magnetic_order": "none"}, "notes_on_the_results": {"notes": ["Without the coupling, neither edge is a threefold level that lies clear of the other bands, so no split-off energy is given.", "Spins at the valence edge: the band's two branches lie within 1 meV of each other. Near Γ they have no splitting that is linear in k, or one with a coefficient under 0.05 eV Å.", "Spins at the conduction edge: the band's two branches lie within 1 meV of each other. Near Γ they have no splitting that is linear in k, or one with a coefficient under 0.05 eV Å."]}, "run_times": {"this_property": ["r²SCAN+SOC single point with band energies (48 atoms, 36 k-points, with a search for the band edges over many further k-points): 3.4 min on 16 vCPUs (AMD EPYC)."]}}